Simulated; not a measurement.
{"formula": "NaP", "space_group": "P2_12_12_1", "property": "electronic permittivity and Born charges", "method": {"name": "HSE06 perturbation theory, with the ions held, on the structure from r²SCAN", "program": "dft", "known_error": "In our tests of HSE06 on 19 crystals without moments, the electronic permittivity was typically 2% from the measured one, and at worst 35% too low."}, "notes": ["The indices and the reflectance, at normal incidence, hold well below the gap and above the vibrations, and the polarisability is by Clausius and Mossotti's relation. A single permittivity is a mean over directions, and the single index and the reflectance follow from the mean electronic permittivity. The principal indices are listed lowest first, and the birefringence is their spread.", "Tensors have x along a and y in the plane of a and b, and a Born tensor is that of the atom at its site's listed position, with a row for each direction of the field. An element's sites are numbered in the structure's order.", "The structure's stability wasn't tested in HSE06.", "The remaining notes are on the crystal's structure and ground state.", "The gap in r²SCAN is typically 20 to 30% too narrow, by our tests."], "caution": "Some of these results are doubtful; see the notes after them.", "structure": {"cell": {"a": 5.605, "b": 6.02, "c": 10.084}, "sites": [["Na", "4a", 0.1149, 0.1125, 0.4185], ["Na", "4a", 0.1557, 0.3349, 0.7843], ["P", "4a", 0.1121, 0.5566, 0.5338], ["P", "4a", 0.1543, 0.1798, 0.1166]], "relaxed_in": "r²SCAN", "starting_structure": "a measured one from the Crystallography Open Database"}, "values": {"electronic_permittivity": 6.64, "refractive_index": 2.58, "principal_refractive_indices": [2.393, 2.402, 2.902], "birefringence": 0.509, "reflectance_below_the_gap": 0.194, "electronic_polarisability_Å3_per_formula_unit": 6.63, "electronic_permittivity_tensor": [[8.42, 0, 0], [0, 5.77, 0], [0, 0, 5.73]], "born_charges_e": [{"site": "Na1", "mean": 1.15, "tensor": [[1.14, 0.01, 0.04], [-0.04, 1.34, -0.13], [-0.04, -0.14, 0.98]]}, {"site": "Na2", "mean": 1.15, "tensor": [[1.22, 0.04, 0.02], [-0.02, 0.93, -0.19], [-0.09, -0.13, 1.31]]}, {"site": "P1", "mean": -1.18, "tensor": [[-1.15, 0.06, 0.11], [0.13, -1.33, 0.1], [0.52, 0.09, -1.06]]}, {"site": "P2", "mean": -1.13, "tensor": [[-1.2, 0.15, 0.05], [0.44, -0.94, -0.01], [0.23, 0.07, -1.24]]}]}, "ground_state": {"method": "r²SCAN", "program": "dft", "energy_above_hull_meV_per_atom": 0, "magnetic_order": "none"}, "notes_on_the_results": {"notes": ["Those differ slightly, which adds to the error of any difference between the runs, and can by itself fail a check.", "The field's k-mesh was a little too coarse. So HSE06's response is corrected by two thirds of the change that r²SCAN shows from that mesh to a converged one, since HSE06's electronic permittivity changed by about that share in our tests. Uncorrected, the mean electronic permittivity is 6.43.", "Where the gap without exact exchange is narrow or closed, as it is here, HSE06's electronic permittivity can be far off."]}, "run_times": {"this_property": ["HSE06 single point (16 atoms, 24 k-points): 22 s on 16 vCPUs (Intel Xeon).", "HSE06 DFPT permittivity and Born charges with their ground state (16 atoms, 24 k-points): 9.1 min on 32 vCPUs (Intel Xeon).", "r²SCAN DFPT permittivity and Born charges with their ground state (16 atoms, 24 k-points): 79 s on 16 vCPUs (Intel Xeon).", "r²SCAN DFPT permittivity and Born charges with their ground state (16 atoms, 64 k-points, further k-points of its own for the field's response): 32 s on 16 vCPUs (AMD EPYC).", "Together these used 5.5 vCPU-hours."]}}